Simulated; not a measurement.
{"formula": "CsAsP2O8", "space_group": "P-3", "property": "electric field gradients and quadrupole couplings", "method": {"name": "r²SCAN", "program": "dft", "known_error": "In our tests on 74 crystals, 83 quadrupole couplings of various elements lay typically 10% from the measured ones, and within 25% four times in five, though small ones can be far off."}, "notes": ["The gradients are for atoms at rest. Vzz is the tensor's principal value of largest size. A coupling is the size of eQVzz/h, for the isotope's tabulated quadrupole moment Q (Stone, IAEA, INDC(NDS)-0833, 2021). A site's number counts its element's sites in the structure's order.", "The remaining notes are on the crystal's structure and ground state.", "The gap in r²SCAN is typically 20 to 30% too narrow, by our tests."], "structure": {"cell": {"a": 4.667, "c": 9.271}, "sites": [["Cs", "1a", 0, 0, 0], ["As", "1b", 0, 0, 0.5], ["P", "2d", "1/3", "2/3", 0.324], ["O", "2d", "1/3", "2/3", 0.1645], ["O", "6g", 0.0451, 0.3341, 0.3844]], "relaxed_in": "r²SCAN", "starting_structure": "a calculated one from the Open Quantum Materials Database"}, "values": {"sites": {"Cs": {"Vzz_1e21_V_per_m2": 3.82, "asymmetry": 0.0, "isotope": "133Cs", "quadrupole_coupling_size_MHz": 0.317, "highest_NQR_line_MHz": 0.068}, "As": {"Vzz_1e21_V_per_m2": 0.59, "asymmetry": 0.0, "Vzz_axis": "along c", "isotope": "75As", "quadrupole_coupling_size_MHz": 4.46, "highest_NQR_line_MHz": 2.23}, "P": {"Vzz_1e21_V_per_m2": -5.64, "asymmetry": 0.0}, "O1": {"Vzz_1e21_V_per_m2": 7.59, "asymmetry": 0.0, "isotope": "17O", "quadrupole_coupling_size_MHz": 4.7, "highest_NQR_line_MHz": 1.41}, "O2": {"Vzz_1e21_V_per_m2": 14.7, "asymmetry": 0.44, "isotope": "17O", "quadrupole_coupling_size_MHz": 9.13, "highest_NQR_line_MHz": 2.64}}}, "ground_state": {"method": "r²SCAN", "program": "dft", "energy_above_hull_meV_per_atom": 0, "magnetic_order": "none"}, "notes_on_the_results": {"notes": ["By Löwdin's projections, As's p orbital along the axis of Vzz holds 0.63 electrons, and the two across it 0.64 each on average. These counts move charge from anions to cations, so they compare only between sites with like neighbours, and to about 0.03 electron. In our tests an imbalance of under 0.2 electron followed the gradient poorly."]}, "run_times": {"this_property": ["r²SCAN single point with electric field gradients (12 atoms, 243 k-points): 11 s on 4 vCPUs (Intel Xeon).", "r²SCAN single point (12 atoms, 243 k-points): 11 s on 4 vCPUs (Intel Xeon).", "Together these used 88 vCPU-seconds."]}}